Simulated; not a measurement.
{"formula": "In7S10", "space_group": "R32", "property": "piezoelectric response", "method": {"name": "r²SCAN+rVV10, from the Berry phases and stresses of strained cells, the Born charges and the vibrations at Γ, at 0 K, with the response to a field in r²SCAN", "program": "dft", "known_error": "In our tests of r²SCAN on three crystals like wurtzite, d₃₃ was 2 to 20% from the measured one, and a soft crystal's coefficients, or those whose electrons' and atoms' parts largely cancel, can be much further off."}, "notes": ["The coefficients are the independent ones of one domain, in Voigt's notation, with x along a and y in the plane of a and b. e is for a held strain, and d for a free crystal. Both change sign in the inverted crystal.", "The remaining notes are on the crystal's structure and ground state.", "The gap in r²SCAN+rVV10 is typically 20 to 30% too narrow, by our tests."], "caution": "Some of these results are doubtful; see the notes after them.", "structure": {"cell": {"a": 13.329, "c": 17.435}, "sites": [["In", "6c", 0, 0, 0.0782], ["In", "18f", -0.0034, 0.5718, 0.7475], ["In", "18f", 0.0937, 0.8954, 0.27], ["S", "6c", 0, 0, 0.3274], ["S", "9d", 0.3963, 0, 0], ["S", "9e", 0.8336, 0, 0.5], ["S", "18f", 0.0342, 0.5759, 0.3948], ["S", "18f", 0.0482, 0.1934, 0.1324]], "relaxed_in": "r²SCAN+rVV10", "starting_structure": "a guess, made by putting other elements into another crystal's structure, and relaxing or resizing it with learned potentials"}, "values": {"largest_longitudinal_e_C_per_m2": 0.22, "largest_longitudinal_d_pC_per_N": 9.5, "largest_shear_d_pC_per_N": 19.0, "size_of_hydrostatic_d_pC_per_N": 0.0, "largest_longitudinal_g_mV_m_per_N": 109, "largest_thickness_coupling_k2_percent": 1.7, "largest_shear_thickness_coupling_k2_percent": 4.7, "largest_clamped_film_e31f_C_per_m2": 0.29, "largest_harvesting_figure_GPa": 0.97, "e_C_per_m2": {"e11": 0.22, "e14": -0.04}, "d_pC_per_N": {"d11": 9.5, "d14": -0.3}, "elastic_constants_GPa": {"C11": 32.9, "C12": 10.3, "C13": 13.6, "C33": 57.2, "C44": 14.7, "C14": -1.9}}, "ground_state": {"method": "r²SCAN+rVV10", "program": "dft", "energy_above_hull_meV_per_atom": 64, "magnetic_order": "none"}, "notes_on_the_results": {"notes": ["The longitudinal e is largest in size along a, at +0.22 C/m². Of that, −0.17 comes from the electrons with the atoms held, and +0.39 from the atoms' shifts.", "A plate's most nearly longitudinal thickness vibration has a coupling k² of up to 1.7%, with the plate's normal along a. Along it, the static permittivity with the cell held is 9.4, and the stiffness against stretching is 33 GPa. A shear thickness vibration's k² is up to 4.7%, with the normal along (x, y, z) = (0.00, −1.00, 0.01). Its motion is along (x, y, z) = (1.00, 0.00, 0.00), with an e of 0.22 C/m² in size and a stiffness at zero field of 11.3 GPa. The static permittivity along that normal is 9.4.", "In a film that its substrate holds in the plane, the transverse coefficient e₃₁,f, which is the charge on its faces for a stretch in the plane, is up to 0.29 C/m² in size, with the film's normal along a. With that normal, e₃₁,f is −0.29 C/m² for a stretch along (x, y, z) = (0.00, 0.99, 0.14), against −0.08 for one across that. Of the −0.29, +0.21 comes from the electrons with the atoms held, and −0.50 from the atoms' shifts. The harvesting figure e₃₁,f²/ε is up to 0.97 GPa, with the normal along a, where the film's relative permittivity is 9.6.", "In size, the largest longitudinal d is 9.5 pC/N, along a. The largest voltage coefficient g of a plate with electrodes on its faces, which is d over the free crystal's permittivity, both along its normal, is 109 mV m/N, along a. The largest shear coefficient of any cut is 19.0 pC/N in size, with the field along (x, y, z) = (0.00, −1.00, 0.01), and the shear in a plane that contains the field. The crystal isn't polar, so an equal pressure on all sides gives no polarisation.", "A run warned that its k-mesh is coarse for the Berry phase, since the states at two neighbouring points overlap by only 0.77. So e and the figures that follow from it may be off, by an amount that we haven't tested."]}, "run_times": {"this_property": ["r²SCAN+rVV10 finite-difference Γ-point phonons with their ground state (34 atoms, 3×3×3 k-mesh): 11 min on 16 vCPUs (Intel Xeon).", "r²SCAN DFPT permittivity and Born charges with their ground state (34 atoms, 3×3×3 k-mesh, further k-points of its own for the field's response): 52 s on 16 vCPUs (AMD EPYC).", "r²SCAN+rVV10 single point with Berry-phase polarisation, 5 runs (34 atoms, 3×3×3 k-mesh): 14 to 25 s each on 16 vCPUs, summing to 87 s.", "Together these used 3.6 vCPU-hours."]}}